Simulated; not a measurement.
{"formula": "Rh", "space_group": "Fm-3m", "property": "sound speeds, the Debye temperature, and rough estimates of the thermal conductivity", "method": {"name": "Christoffel's equation for sound, starting from the crystal as relaxed in BEEF-vdW", "program": "VASP 6.6.1", "run_in": "BEEF-vdW", "by_quantity": ["Debye temperature, longitudinal speed of sound, transverse speed of sound: BEEF-vdW, from the elastic constants"], "in_general": "The elastic constants, from strained cells in the ground state's own method, give the speeds and the Debye temperature. Cahill's model gives the conductivity of a glass, and Slack's formula a rough one for the crystal, with no scattering calculated and the anharmonicity guessed from Poisson's ratio. In our test on 51 measured crystals, with r²SCAN's elastic constants, Slack's was typically off by a factor of 2.6, either way. The ground state's own program gives the stresses. Our own scripts fit the elastic constants to them, and apply the published formulas."}, "values": {"longitudinal_sound_speed_of_a_polycrystal_in_km/s": 5.95, "shear_sound_speed_of_a_polycrystal_in_km/s": 3.43, "Debye_mean_of_the_sound_speeds_in_km/s": 3.79, "highest_sound_speed_in_any_direction_in_km/s": 6.24, "lowest_sound_speed_in_any_direction_in_km/s": 2.96, "acoustic_impedance_of_a_polycrystal_in_MRayl": 71.1, "Debye_temperature_from_the_elastic_constants_in_K": 465, "least_lattice_thermal_conductivity_at_300_K_by_Cahill's_model_in_W/(m_K)": 1.05, "lattice_thermal_conductivity_at_300_K_by_Slack's_formula_in_W/(m_K)": null}, "structure": {"cell": {"a": 3.853}, "sites": [["Rh", "4a", 0, 0, 0]], "relaxed_in": "BEEF-vdW", "starting_structure": "a measured one from the Crystallography Open Database"}, "notes_on_the_results": {"notes": ["Sound, from the elastic constants by VASP's BEEF-vdW: in a polycrystal 5.95 km/s lengthwise and 3.43 in shear, from a bulk modulus of 236 GPa, a shear modulus of 141 GPa and a density of 11.95 g/cm³. Its acoustic impedance is 71.1 MRayl.", "The three waves' speeds in km/s are 5.61, 3.79 and 3.79 along a. Over all directions they range from 2.96 to 6.24.", "Debye temperature: 465 K, from a mean speed of 3.79 km/s, which is over the single crystal's directions and weights the slowest waves most.", "Cahill's model gives 1.05 W/(m K) at 300 K for the conductivity that its lattice would have as a glass, which is roughly the least that it could have.", "In BEEF-vdW it is a metal, whose electrons carry and scatter heat, so Slack's estimate is left out."]}, "run_times": {"this_calculation": ["The learned potential PET-OMat, finite-difference Hessian to precondition DFT's relaxation, 2 runs (1 atom): 1 s each on 4 vCPUs (Intel Xeon).", "VASP, BEEF-vdW relaxation in a fixed cell for the elastic constants, 2 runs (1 atom, 30×30×30 k-mesh, 1 step): 94 s to 1.8 min each on 16 vCPUs.", "Together these used 53 vCPU-minutes."]}}